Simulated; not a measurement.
{"formula": "SnS2", "space_group": "R-3m", "property": "band gap under pressure", "method": {"name": "r²SCAN+rVV10, from cells of slightly less and more volume with the shape and atoms relaxed, at 0 K", "program": "dft", "known_error": "In our tests of r²SCAN on nine mostly stiff crystals without moments, the gap's dE/d ln V was on average 1.0 eV from the measured one and its dE/dP 7 meV per GPa, though a soft crystal's error per GPa can be many times that."}, "notes": ["Its molecules, chains or layers are only weakly bound to one another, so the modulus, and any slope per GPa, is rough.", "The slopes leave out spin–orbit coupling, which can change them.", "The remaining notes are on the crystal's structure and ground state.", "A crystal with this formula and space group has been made, but this one began from another, predicted structure, and needn't have the same arrangement of atoms.", "The gap in r²SCAN+rVV10 is typically 20 to 30% too narrow, by our tests."], "caution": "Some of these results are doubtful; see the notes after them.", "values": {"gap_slope_with_pressure_meV_per_GPa": null, "gap_slope_with_log_volume_eV": null, "least_direct_gap_slope_with_log_volume_eV": 2.21, "hydrostatic_bulk_modulus_GPa": 18.5}, "measured": ["Measured on SnS2 (P-3m1): bulk modulus 27.9 GPa.", "Measured on SnS2 (berndtite, P-3m1): bulk modulus 29 GPa (single crystal, isothermal, linear P-V fit to 5 GPa, static compression)."], "structure": {"cell": {"a": 3.651, "c": 20.068}, "sites": [["Sn", "3a", 0, 0, 0], ["S", "6c", 0, 0, 0.4065]], "relaxed_in": "r²SCAN+rVV10", "starting_structure": "a calculated one from the Open Quantum Materials Database"}, "ground_state": {"method": "r²SCAN+rVV10", "program": "dft", "energy_above_hull_meV_per_atom": 26, "band_gap_eV": 1.77, "band_gap_with_spin_orbit_eV": 1.78, "magnetic_order": "none"}, "notes_on_the_results": {"notes": ["With 2% less and more volume (steps of 0.02 in ln V), and the shape and atoms relaxed, the pressure changes by +0.42 and −0.32 GPa, which is a bulk modulus of 18.5 GPa. Each 1% of volume changes a by 0.10% and c by 0.79%.", "The r²SCAN+rVV10 gap changes by −56 meV when squeezed and by +34 meV when stretched. Those make no single slope, as the top of the valence bands moves to another k-point when stretched. The squeezed side alone gives a dE/d ln V of 2.82 eV and the stretched side 1.72, and neither counts as a result.", "The least direct gap changes by −47 meV when squeezed and by +41 meV when stretched, so its dE/d ln V is 2.21 eV and its dE/dP is −119.7 meV per GPa.", "In this method a strain lowers the structure's energy, so it is mechanically unstable, and these results are for it with its symmetry kept.", "The remaining notes are on the crystal's structure and ground state.", "The crystal lies 26 meV per atom above another structure of this formula, a measured one (COD 7038079) in space group P-3m1."]}, "run_times": {"this_property": ["r²SCAN+rVV10 relaxation in a fixed cell, 5 runs (3 atoms, 500 k-points): from 6 s (1 step) to 11 s (3 steps) on 4 vCPUs (AMD EPYC), summing to 40 s.", "r²SCAN+rVV10 single point with band energies, 3 runs (3 atoms, 196 k-points): from 4 s (bands at 37 k-points) to 6 s (bands at 38 k-points) on 4 vCPUs (AMD EPYC), summing to 16 s.", "Together these used 3.7 vCPU-minutes."]}}